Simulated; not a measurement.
{"formula": "Fe5Ga2Si", "space_group": "I4/mmm", "property": "electric field gradients and quadrupole couplings", "method": {"name": "r²SCAN", "program": "dft", "known_error": "In our tests on 74 crystals, none a known magnet or with a U, 83 quadrupole couplings lay typically 10% from the measured ones, but small ones can be far off, and in four salts with nearly degenerate d orbitals Fe's Mössbauer splittings were mostly 1.6 to 3 times too large."}, "notes": ["The gradients are for atoms at rest. Vzz is the tensor's principal value of largest size. A coupling is the size of eQVzz/h, for the isotope's tabulated quadrupole moment Q (Stone, IAEA, INDC(NDS)-0833, 2021). A site's number counts its element's sites in the structure's order.", "The gradients are those of the magnetic state, whose order, uneven filling of the orbitals or slight distortion can give a site a gradient or an asymmetry that the structure's symmetry forbids. Where it makes a site's atoms differ, the largest is given. An NQR line leaves out the hyperfine field of that order, which would split it.", "The remaining notes are on the crystal's structure and ground state.", "r²SCAN puts the magnetic metals Cr, Fe and Co too low in energy beside many of their compounds, so one that has been made can seem unstable, most of all where that element is among its competing phases.", "r²SCAN can give a metal moments that are too large, or that the real one lacks, and can choose the wrong order."], "caution": "Some of these results are doubtful; see the notes after them.", "structure": {"cell": {"a": 3.634, "c": 14.821}, "sites": [["Fe", "2a", 0, 0, 0], ["Fe", "8g", 0, 0.5, 0.1213], ["Ga", "4e", 0, 0, 0.2464], ["Si", "2b", 0, 0, 0.5]], "relaxed_in": "r²SCAN", "starting_structure": "a calculated one from the Alexandria database"}, "values": {"sites": {"Fe1": {"Vzz_1e21_V_per_m2": -5.33, "asymmetry": 0.0}, "Fe2": {"Vzz_1e21_V_per_m2": -3.66, "asymmetry": 0.37}, "Ga": {"Vzz_1e21_V_per_m2": -3.37, "asymmetry": 0.0, "Vzz_axis": "along c", "isotope": "69Ga", "quadrupole_coupling_size_MHz": 13.9, "highest_NQR_line_MHz": 6.97}, "Si": {"Vzz_1e21_V_per_m2": -0.15, "asymmetry": 0.0}}}, "ground_state": {"method": "r²SCAN", "program": "dft", "energy_above_hull_meV_per_atom": 46, "magnetic_order": "antiferromagnetic"}, "notes_on_the_results": {"notes": ["By Löwdin's projections, Ga's p orbital along the axis of Vzz holds 1.04 electrons, and the two across it 0.81 each on average. These counts move charge from anions to cations, so they compare only between sites with like neighbours, and to about 0.03 electron. In our tests such counts followed large changes of a gradient, but not always those of about 10%.", "At Fe1, Fe2 and Si, a coarser mesh of k-points may change the gradient by up to a quarter, or by 0.04 × 10²¹ V/m² where it is small.", "The remaining notes are on the crystal's structure and ground state.", "The crystal's relaxation moved far from the starting structure."]}, "run_times": {"this_property": ["r²SCAN single point with electric field gradients, 2 runs (16 atoms, spin-polarised): 37 s (484 k-points) and 66 s (972 k-points) on 16 vCPUs (AMD EPYC).", "r²SCAN single point (16 atoms, 484 k-points, spin-polarised): 53 s on 16 vCPUs (AMD EPYC).", "Together these used 42 vCPU-minutes."]}}